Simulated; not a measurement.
{"formula": "Li10Mg4O9", "space_group": "P4_2/nmc", "property": "refractive index and optical absorption", "method": {"name": "r²SCAN by independent particles, moved to HSE06's gap, without excitons, local fields, phonons or spin–orbit coupling", "program": "dft", "known_error": "In our tests on 54 crystals with direct gaps over 1.2 eV, it missed the refractive index measured below the gap by 3% on average, while Abbe numbers were about a quarter too high, and absorption near the edge was often only half the measured."}, "notes": ["The onsets rest on HSE06's gap, which is too narrow in such oxides, and leave out excitons, which lower a real edge and so take back some of that error: little of it in MgO, and more than all of it in cubic Li₂O.", "The remaining notes are on the crystal's structure and ground state.", "The gap in r²SCAN is typically 20 to 30% too narrow, by our tests."], "values": {"refractive_index_at_long_wavelengths": 1.63, "electronic_permittivity": 2.66, "refractive_index_at_589_nm": 1.65, "birefringence_at_long_wavelengths": 0.009, "birefringence_at_589_nm": 0.01, "abbe_number": 45, "onset_of_direct_absorption_at_1_per_μm_eV": 5.61, "onset_above_band_gap_eV": 0.01, "onset_of_direct_absorption_at_10_per_μm_eV": 6.36, "direct_absorption_at_589_nm_per_μm": 0, "efficiency_of_an_ideal_solar_cell_0.5_μm_thick_by_direct_absorption_percent": 0.0}, "structure": {"origin_choice": 2, "cell": {"a": 9.717, "c": 4.61}, "sites": [["Li", "4d", 0.25, 0.25, 0.078], ["Li", "16h", 0.0636, 0.1058, 0.5339], ["Mg", "8g", 0.25, 0.5873, 0.5142], ["O", "2a", 0.75, 0.25, 0.75], ["O", "8f", 0.5789, 0.4211, 0.25], ["O", "8g", 0.25, 0.0906, 0.317]], "relaxed_in": "r²SCAN", "starting_structure": "a calculated one from the Open Quantum Materials Database"}, "ground_state": {"method": "r²SCAN", "program": "dft", "energy_above_hull_meV_per_atom": 44, "magnetic_order": "none"}, "notes_on_the_results": {"notes": ["Every transition is moved up by 0.93 eV, which makes the least direct gap 5.60 eV, as in HSE06. That is also its band gap.", "The transition across r²SCAN's least direct gap, at Γ, is allowed: its Kane energy 2|p|²/m is 4.52 eV, as a mean over polarisations (5.0 across c and 3.5 along c). That is summed over the 3 transitions within about 0.03 eV of the lowest.", "Up to 13 eV, the mean ε₂, smoothed by 0.1 eV, has a peak of 3.8 at 9.8 eV."]}, "run_times": {"this_property": ["HSE06 single point with band energies (46 atoms, 12 k-points, bands at 3 k-points): 20 s on 16 vCPUs (Intel Xeon).", "r²SCAN single point with independent-particle optics (46 atoms, 54 k-points, 232 bands, k·p interpolation between the k-points): 3.2 min on 4 vCPUs (Intel Xeon).", "r²SCAN single point with independent-particle optics (46 atoms, 54 k-points, 1 k-point for the optics, 74 empty bands): 54 s on 4 vCPUs (Intel Xeon).", "Together these used 22 vCPU-minutes."]}}